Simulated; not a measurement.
{"formula": "Sr6PS2Br3", "space_group": "C2/m", "property": "optical response and colour of a metal", "method": {"name": "r²SCAN+rVV10", "program": "dft", "known_error": "In our tests on 21 metals, its reflectance near 633 nm missed the measured one by 4 percentage points in the median, but by 19 to 28 in copper, TiN and AuAl₂, and in an earlier test by 38 in VN."}, "notes": ["The spectrum is that of independent particles, without local fields or spin–orbit coupling. The free electrons' damping isn't calculated, but taken as 0.1 eV. The transitions between bands are smeared by 0.1 eV, and their lifetimes, which would smooth peaks and dips, are left out.", "A reflectance is a flat surface's at normal incidence, and the colour is that of its mirror reflection in daylight. They and ε are means over polarisations. The film is free-standing and has that mean ε, and the sunlight is AM1.5G. The sphere is far smaller than the wavelength, and a value for a range is a mean over photon energy. The dip is the lowest clear local minimum from 390 to 750 nm, and its place is only rough.", "The lowest plasmon is taken as the first energy at which ε₁ rises through zero with an ε₂ under 2, or under 5 if that zero is sharp. The strongest peak of energy loss can lie far higher."], "structure": {"cell": {"a": 7.503, "b": 13.002, "c": 7.591, "beta": 109.22}, "sites": [["Sr", "4i", 0.2578, 0, 0.7796], ["Sr", "8j", 0.2387, 0.1656, 0.2193], ["P", "2a", 0, 0, 0], ["S", "4g", 0, 0.3335, 0], ["Br", "2d", 0, 0.5, 0.5], ["Br", "4h", 0, 0.1681, 0.5]], "relaxed_in": "r²SCAN+rVV10", "starting_structure": "a calculated one from the Alexandria database"}, "values": {"unscreened_plasma_energy_of_free_electrons_eV": 3.47, "least_unscreened_plasma_energy_over_polarisations_eV": 3.4, "polarisation_of_plasmon_and_onset": "none, as they are those of the mean ε", "lowest_plasmon_eV": 1.7, "interband_onset_eV": null, "width_of_clear_window_above_plasmon_eV": 1.19, "reflectance_percent": {"450 nm": 11, "550 nm": 5, "633 nm": 1, "650 nm": 1}, "permittivity_at_633_nm": {"ε1": 1.3, "ε2": 0.43}, "dip_in_reflectance": {"wavelength_nm": 650, "reflectance_percent": 1}, "interband_ε2": {"0.5 eV": 0.86, "0.75 eV": 0.7, "1 eV": 0.94, "1.25 eV": 0.73, "1.5 eV": 0.42, "2 eV": 0.28, "3 eV": 1.8, "5 eV": 2.9}, "colour_CIELAB": {"L*": 26, "a*": -2, "b*": -22, "C*": 22}, "sunlight_absorbed_by_an_opaque_piece_percent": 60, "daylight_through_a_10_nm_film_percent": 94, "width_of_hyperbolic_range_eV": 0.0, "absorption_of_a_small_sphere_in_water_um2_per_um3": {"400 to 700 nm": 4.5, "700 to 1350 nm": 36}, "mean_interband_ε2_from_800_to_2500_nm": 0.72}, "ground_state": {"method": "r²SCAN+rVV10", "program": "dft", "energy_above_hull_meV_per_atom": 51, "magnetic_order": "none"}, "notes_on_the_results": {"notes": ["The free electrons' plasma energy is 3.47 eV (3.6 along a, 3.4 along b and 3.4 perpendicular to the ab plane). With the transitions between bands, the lowest plasmon lies at 1.70 eV, where the mean ε₁ rises through zero and ε₂, with the free electrons' part, is 0.53.", "Up to 8 eV, the mean ε₂ of the transitions between bands has local peaks of 0.94 at 1.0 eV and 2.4 at 3.2 eV. It is already over 1 at 0.3 eV, the lowest energy that is looked at, so no onset is given. But it falls under 1 higher up. Counting only energies below 5 eV, it stays there longest from 0.47 eV, and that stretch ends at 2.89 eV. It stays under 1 from the plasmon up to 2.89 eV, which is a clear window of 1.19 eV.", "Between 0.5 and 5 eV, a small sphere of it in water absorbs with its most prominent peak at 1.30 eV, where its cross-section for each volume is 109 μm² per μm³ and ε is −3.4 + 1.2i for the polarisation that absorbs most. The sphere's plasmon needs ε₁ near −3.5 and a small ε₂.", "From 1.67 eV to 1.72 eV, ε₁ is negative for one polarisation and positive for another. But to count as hyperbolic it has to be larger in size than ε₂ in both, and no such range is 0.05 eV wide. Within that stretch it comes nearest at 1.69 eV, where ε is −0.23 + 0.58i along b and 0.19 + 0.44i perpendicular to the ab plane."]}, "run_times": {"this_property": ["r²SCAN+rVV10 single point with independent-particle optics (12 atoms, 192 k-points, 48-point k-mesh for the optics, 176 bands, k·p interpolation between the k-points): 63 s on 16 vCPUs (Intel Xeon)."]}}